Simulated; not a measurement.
{"formula": "Ba3MgZn3", "space_group": "Cmcm", "property": "orbital make-up of the electronic states", "method": {"name": "r²SCAN, with Löwdin's projections of the states", "program": "our DFT code", "known_error": "In our tests on 61 crystals, our DFT code and VASP agreed within 0.05 eV on a centre and 1 point on a share nine times in ten, but another choice of orbitals often changes a share by 10 to 60% of itself, and typically moves a centre by 0.1 eV, or by 0.3 for an early metal's d and 0.7 for a metal's p."}, "notes": ["Our DFT code projects the states on free atoms' orbitals, made orthogonal by Löwdin's method, and our own script averages over energy, so counts and shares are approximate.", "A shell's centre is the mean energy of the middle 80% of its filled states, over all its element's atoms, and its marks are the means around their 10% and 90% points. Its count includes its share of the bonds, so a formally empty shell has one too.", "In our tests against measurement (in arXiv:1505.05245 and arXiv:2007.11150), r²SCAN put the d states of Zn and Cd 1.6 to 3.2 eV too high.", "Energies are from the Fermi level, and states are counted down to −17 eV. A shell may have gaps between its marks, so its centre is a mean and needn't be a level. Weight in a distant band can pull a mark far out, and the centre too.", "Densities of states are of both spins, and are converged to about 5%, except beside narrow peaks and in dips. Those at the Fermi level are averaged over about 0.1 eV, so beside a steep edge they take in its tail.", "The rest of the states lies in shells that aren't named, such as most elements' outer s, or in no orbital, as between the atoms. Most metals' empty p shells aren't projected on, so their neighbours' counts and shares take in part of that weight.", "The empty d shell of Ba is projected on for the shares, and not for the counts.", "The d shell of Ba is wide enough to take in part of the neighbours' states, so its weight at the Fermi level can be too high.", "These states are calculated without spin–orbit coupling, which would split Ba 5p."], "caution": "The crystal's structure or ground state is in some doubt; see the notes after the results.", "values": {"filled_shells": {"Ba 5p": {"electrons_per_atom": 6.0, "centre_eV": -14.3, "lower_mark_eV": -14.6, "upper_mark_eV": -14.1}, "Zn 3d": {"electrons_per_atom": 10.0, "centre_eV": -7.26, "lower_mark_eV": -7.4, "upper_mark_eV": -7.1}}, "states_at_the_fermi_level_per_eV_per_atom": 0.7, "mean_states_per_eV_per_atom_in_ranges_from_the_fermi_level": {"−1.5 to 0 eV": 0.6, "−0.3 to 0 eV": 0.82, "0 to 0.3 eV": 0.75, "0 to 1.5 eV": 0.98}, "shares_at_the_fermi_level_percent": {"Ba 5d": 61, "the rest": 38}, "states_at_the_fermi_level_per_eV_per_atom_of_its_element": {"Ba 5d": 1.0, "Zn 3d": 0.005}}, "structure": {"cell": {"a": 4.859, "b": 12.397, "c": 15.451}, "sites": [["Ba", "4c", 0, 0.008, 0.25], ["Ba", "8f", 0, 0.2703, 0.6053], ["Mg", "4a", 0, 0, 0], ["Zn", "4c", 0, 0.3172, 0.25], ["Zn", "8f", 0, 0.4426, 0.0792]], "relaxed_in": "r²SCAN", "starting_structure": "a calculated one from the Alexandria database"}, "ground_state": {"method": "r²SCAN", "program": "our DFT code", "energy_above_hull_meV_per_atom": 38, "magnetic_order": "ferromagnetic", "kind_of_order_is_decided_in_this_method": false}, "notes_on_the_results": {"notes": ["Within 1.5 eV of the Fermi level the density of states, per eV and atom and averaged over about 0.1 eV, is highest (1.32) at +0.65 eV. Within 1.5 eV of the Fermi level it is lowest (0.23) at the lower end of that range.", "The remaining notes are on the crystal's structure and ground state.", "The magnetic order is undecided, since a rougher run with opposed spins, which are slight within the atomic spheres, ended near or below parallel spins and wasn't followed up. DFT often gives a metal weak moments that the real one lacks, so this one's may not be real."]}, "run_times": {"this_property": ["Our DFT code, r²SCAN single point with density of states, 2 runs (14 atoms, 192 k-points, 1,125-point k-mesh for the density of states, spin-polarised): 2.0 to 3.9 min each on 16 vCPUs (AMD EPYC).", "Of these, the runs added for the analysis of the shells (methods run: r²SCAN) used 32 vCPU-minutes.", "Of these, the runs added for the analysis of the Fermi level (methods run: r²SCAN) used 62 vCPU-minutes.", "A calculation may also rest on runs that weren't added for it."]}}